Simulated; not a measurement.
{"formula": "CuZn3InS5", "space_group": "P1", "property": "point defect", "of": {"defect": "Mg on In's site", "site": ["In", "1a", 0.499, 0.0616, 0.7994]}, "method": {"name": "HSE06 supercell at one k-point, with the atoms held where r²SCAN left them after a search in PBEsol, and corrected for its size", "program": "VASP 6.6.1, with our DFT code for the band gap and the permittivities, and pydefect 0.10.1 for the correction"}, "notes": ["Charges from +1 to −1 were calculated, in a supercell of 80 atoms whose images lie 12.0 Å apart. There, at one mean-value k-point, away from Γ, VASP relaxed eleven defect structures with PBEsol, and then, with r²SCAN, the best at each charge that the defect held. A relaxation stops, often at its first step in the second functional, once it is predicted to gain under 4 meV more in the first or 8 meV in the second, and that gain is counted. One that runs out of steps may have up to 50 meV left. The size correction (after Kumagai and Oba) uses a static permittivity of 8.9 to 9.6 by axis. Of two sites it is on the one that is lowest at a charge of −1, by 0.12 eV in PBEsol. Its other charges were started only there, and on another site its levels may differ.", "Only the nearest neighbours are listed, so longer bonds may be left out.", "The remaining notes are on the crystal's structure and ground state.", "r²SCAN puts Cu's and Ag's filled d levels too high, so such a compound's gap is typically 0.6 to 1.1 eV too narrow, and can close."], "caution": "Some of these results are doubtful; see the notes after them.", "structure": {"cell": {"a": 6.321, "b": 6.658, "c": 10.172, "alpha": 109.11, "beta": 90.02, "gamma": 89.97}, "sites": [["Cu", "1a", 0, 0, 0], ["Cu", "1a", 0.4993, 0.8712, 0.3973], ["Zn", "1a", 0.0033, 0.2028, 0.4015], ["Zn", "1a", 0.4972, 0.265, 0.2067], ["Zn", "1a", 0.496, 0.4629, 0.5892], ["Zn", "1a", 0.4987, 0.6697, 0.0017], ["Zn", "1a", 0.9903, 0.4022, 0.7944], ["Zn", "1a", 0.9972, 0.7995, 0.598], ["In", "1a", 0.499, 0.0616, 0.7994], ["In", "1a", 0.9978, 0.5984, 0.1997], ["S", "1a", 0.3627, 0.9988, 0.0099], ["S", "1a", 0.3657, 0.4143, 0.7971], ["S", "1a", 0.3674, 0.7907, 0.5868], ["S", "1a", 0.3694, 0.1957, 0.3999], ["S", "1a", 0.3907, 0.6001, 0.2006], ["S", "1a", 0.8624, 0.88, 0.4077], ["S", "1a", 0.8675, 0.2478, 0.1984], ["S", "1a", 0.8677, 0.6714, 0.9895], ["S", "1a", 0.8672, 0.4698, 0.5974], ["S", "1a", 0.8913, 0.0678, 0.8014]], "relaxed_in": "r²SCAN", "starting_structure": "a calculated one from the Materials Project"}, "values": {"host_band_gap_eV": 2.18, "stable_charges": [0, -1], "transition_levels": [{"charges": "0/-1", "above_valence_band_eV": null, "below_conduction_band_eV": null}]}, "ground_state": {"method": "r²SCAN", "program": "our DFT code", "energy_above_hull_meV_per_atom": 11, "magnetic_order": "none"}, "notes_on_the_results": {"notes": ["VASP then ran HSE06 on two of the defect's structures and on the perfect cell, with the atoms held. Those are the states that were stable in r²SCAN or might become so, and the hybrid hasn't tested any other charge. The valence-band top is the perfect cell's highest level, moved by r²SCAN's step from its k-point to the true top, and the gap of 2.2 eV is HSE06's by our DFT code.", "A carrier is widely spread in the hybrid. In so small a cell its exchange with itself and the size correction then make its level too deep, so that isn't settled. In our tests such acceptors came out 0.15 to 0.35 eV deeper than measured.", "As the Fermi level rises through the gap, the defect's charge goes from 0 to −1. (0/−1) isn't settled, and came out 0.16 eV above the valence-band top and 2.02 eV below the conduction-band bottom. No positive state was found to be stable in the gap.", "Counting from the valence-band top, the study from r²SCAN's energies, in the same gap, has (0/−1) shallow, about 0.14 eV from the valence-band top by a hydrogen-like model.", "At a charge of −1, it has 4 S at 2.42 to 2.47 Å, where In had 4 S at 2.46 to 2.50 Å. At a charge of 0, with one unpaired electron, it has 4 S at 2.41 to 2.45 Å, where In had 4 S at 2.46 to 2.50 Å.", "At a charge of 0 a carrier has a wide orbital, which in so small a cell gains up to 0.08 eV too much by exchange with itself, so it may be bound that much less."], "on_the_method": {"known_error": "Only two deep acceptors' levels were checked, which were 0.06 and 0.13 eV deeper than measured."}}, "run_times": {"this_property": ["Our DFT code, r²SCAN single point (20 atoms, 24 k-points): 15 s on 4 vCPUs (AMD EPYC 9R45).", "Our DFT code, HSE06 single point (20 atoms, 36 k-points): 3.3 min on 32 vCPUs (AMD EPYC).", "Our DFT code, r²SCAN single point with band energies (20 atoms, 75 k-points, bands at 4 k-points): 21 s on 16 vCPUs (AMD EPYC).", "Our DFT code, r²SCAN DFPT Γ-point phonons, permittivity and Born charges with their ground state (20 atoms, 60 k-points, further k-points of its own for the field's response): 7.4 min on 16 vCPUs (AMD EPYC).", "pydefect, finite-size charge corrections, 12 runs: 1 to 3 s each on 4 vCPUs, summing to 20 s.", "Its runs, timed or not, include those on the perfect crystal, and the semilocal search for the defect's structures."]}}